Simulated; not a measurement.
{"formula": "ScNbO4", "space_group": "Pnc2", "property": "point defect", "of": {"defect": "Nb vacancy"}, "method": {"name": "r²SCAN supercell at one k-point, searched from several starting structures in PBEsol, corrected for its size, and set against HSE06's band edges", "program": "VASP 6.6.1, with our DFT code for the band edges and the permittivity, and pydefect 0.10.1 for the correction"}, "notes": ["Charges from +1 to −5 were calculated, in a supercell of 96 atoms whose images lie 11.2 Å apart. There, at one mean-value k-point, away from Γ, VASP relaxed 66 defect structures with PBEsol, and then, with r²SCAN, the best at each charge that the defect held. A relaxation stops, often at its first step in the second functional, once it is predicted to gain under 4 meV more in the first or 8 meV in the second, and that gain is counted. One that runs out of steps may have up to 50 meV left. The size correction (after Kumagai and Oba) uses a static permittivity of 18 to 29 by axis.", "Each charge's spin was chosen at a k-point that splits degenerate levels, and in PBEsol unless another came close there, so a higher one may be the true one. Only the nearest neighbours are listed, so longer bonds may be left out.", "The remaining notes are on the crystal's structure and ground state.", "In a wide-gap oxide of Ti, V, Nb, Ta, Mo or W, the gap in r²SCAN is typically 0 to 15% below the measured edge of absorption, by our tests."], "caution": "Some of these results are doubtful; see the notes after them.", "structure": {"cell": {"a": 5.104, "b": 4.813, "c": 5.705}, "sites": [["Sc", "2a", 0, 0, 0], ["Nb", "2b", 0.5, 0, 0.3667], ["O", "4c", 0.189, 0.2115, 0.2853], ["O", "4c", 0.337, 0.7397, 0.5658]], "relaxed_in": "r²SCAN", "starting_structure": "a calculated one from the Alexandria database"}, "values": {"stable_charges": null, "transition_levels": null}, "ground_state": {"method": "r²SCAN", "program": "our DFT code", "energy_above_hull_meV_per_atom": 14, "magnetic_order": "none"}, "notes_on_the_results": {"notes": ["The band edges are HSE06's, by our DFT code, 4.9 eV apart. Aligned by the mean electrostatic potential, HSE06's valence-band top lies 0.71 eV below r²SCAN's, and its conduction-band bottom 0.43 eV above r²SCAN's, whose gap is 3.78 eV with the supercell's settings. Unless it is said below, a deep level stays put while those edges move, so its depth changes by that edge's shift.", "The defect's levels aren't settled, since at a charge of −4 a run didn't finish or didn't settle.", "The study goes on without counting those runs of the defect, so none of the numbers below is settled. As the Fermi level rises through the gap, the defect's charge goes from +1 to 0, then −1, then −2, then −5. (+1/0) lies 1.07 eV above the valence-band top and 3.85 eV below the conduction-band bottom. (0/−1) lies 2.26 eV above the valence-band top and 2.65 eV below the conduction-band bottom. (−1/−2) lies 2.27 eV above the valence-band top and 2.64 eV below the conduction-band bottom. (−2/−5) lies 2.31 eV above the valence-band top and 2.61 eV below the conduction-band bottom. It takes more than one electron at once (negative U), and there the charge −3 lies 0.12 eV higher and −4 lies 0.04 eV higher with its hole self-trapped (and its self-interaction taken out).", "At a charge of −5, its 6 nearest O (at first 1.88 to 2.23 Å away) move by 0.1 to 0.4 Å outwards. At a charge of −2, with one unpaired electron and 89% of the atoms' spin on two O, one O atom nearby moves 3.6 Å, into the empty site, and then has 1 O at 1.36 Å. At a charge of −1, with two unpaired electrons and 54% of the atoms' spin on one O, one O atom nearby moves 2.2 Å, into the empty site, and then has 1 O at 1.28 Å. At a charge of 0, with one unpaired electron and 70% of the atoms' spin on two O, one O atom nearby moves 2.4 Å, into the empty site, and then has 2 O at 1.36 Å. At a charge of +1, with two unpaired electrons and 63% of the atoms' spin on two O, one O atom nearby moves 2.5 Å, into the empty site, and then has 2 O at 1.37 Å.", "Formation energy, not settled: 5.88 eV with the Fermi level in mid-gap (5.65 eV at the valence-band top and −6.42 eV at the conduction-band bottom), under the conditions of growth that favour the defect most, with a chemical potential, counted from the element at 0 K, of −7.69 eV for Nb, in equilibrium with O₂ gas at 1000 K and 1 bar and solid Sc₁₁Nb₃O₂₄ from the Materials Project. Under the conditions that favour it least, it costs 6.83 eV more. Where the energy is below zero, the defect would form until it had moved the Fermi level.", "At a charge of −2 the defect can capture an electron from the conduction-band bottom, which frees 2.49 eV. Its luminescence isn't settled, since with the atoms held the charge of −3 didn't stay on the defect, so these numbers are only for information. The atoms then rearrange, by 15.9 amu^½ Å in mass-weighted distance, and give 2.44 eV to phonons, so the emission peaks at 0.04 eV. An atom moves by 1.5 Å or more, so that distance is too long if a like site lies nearer. By the forces that set off that motion, the phonons' mean energy is 12 meV, and so the Huang–Rhys factor is 197. That makes the band 0.41 eV wide at half its height in the cold, and 0.85 eV at 300 K. The two states' parabolas cross 0.00 eV up, which is the classical barrier to capture without light. Any error in HSE06's gap passes into these energies. This capture is at the level (−2/−3), 2.43 eV above the valence-band top and 2.49 eV below the conduction-band bottom. That isn't among the levels above, since the state at a charge of −3 misses being stable by 0.12 eV where it comes nearest. In that state, with two unpaired electrons and 79% of the atoms' spin on two O, its 6 nearest O (at first 1.88 to 2.23 Å away) move by 0.1 to 0.3 Å outwards.", "At a charge of −3 or above, the vacancy's holes can bond the anions around it in many ways. So further starting structures brought those anions together, or moved one towards the empty site. The most promising new structures, if any, were also relaxed in r²SCAN, and count where it finds them clearly lower. A still lower one isn't ruled out. The spin isn't settled, since with no unpaired electrons the charge of +1 lies only about 0.01 eV higher than with two. At a charge of −5 the correction for the cell's size is 2.8 eV. It takes the charge as a point, and hasn't been tested here at so high a charge, so what rests on that state is less sure than usual.", "The remaining notes are on the crystal's structure and ground state.", "The crystal lies 14 meV per atom above another structure of this formula, one from the Materials Project in space group P2/c."], "on_the_method": {"known_error": "This sort of defect wasn't checked systematically, but donors' levels deeper than 0.1 eV were 0.4 eV from measured ones on average, and anion vacancies' 0.6 eV; formation energies were 0.5 eV off for Schottky and Frenkel pairs, nearly all in halides, and a like calculation of neutral oxygen vacancies was 0.8 eV off."}}, "run_times": {"this_property": ["Our DFT code, r²SCAN single point (12 atoms, 72 k-points): 8 s on 4 vCPUs (AMD EPYC).", "Our DFT code, HSE06 single point with band energies (12 atoms, 36 k-points, bands at 2 k-points): 35 s on 16 vCPUs (AMD EPYC).", "Our DFT code, r²SCAN single point with band energies (12 atoms, 128 k-points, bands at 4 k-points): 10 s on 4 vCPUs (AMD EPYC).", "Our DFT code, r²SCAN DFPT Γ-point phonons, permittivity and Born charges with their ground state (12 atoms, 72 k-points, further k-points of its own for the field's response): 21 s on 16 vCPUs (AMD EPYC).", "pydefect, finite-size charge corrections, 78 runs: 2 to 4 s each on 4 vCPUs, summing to 3.2 min.", "Its runs, timed or not, include those on the perfect crystal, and any on an element, but not those behind its hull of competing phases."]}}